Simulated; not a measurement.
{"series": "Capture at the levels of Ni_In in bixbyite In₂O₃", "what_changes": "the charge", "about": "These values are gathered from the members' own records, and the series may have further members that aren't given here. A pair of members is compared in the methods that have both. The methods disagree on it if two put it in opposite orders, each by more than any stated margin, and it's otherwise too close to tell if one is within that margin. Signs are counted likewise. A percentage is null where the mean size is within the margin. Agreement between methods doesn't show that they're right.", "quantities": [{"quantity": "the level above the valence band, in eV", "methods_and_checks": ["DFT, in supercells of 120 to 224 sites, with the screened hybrid HSE06, r²SCAN with 1/ε∞ of exact exchange (DD-r²SCAN), the middle-range hybrid HISS and plain r²SCAN. Each has its own band edges and its own curves, along the line between the two charges' minima. A small v is a vacancy. HSE06's levels passed their lab check, missing 55 measured ones, mostly in Si, Ge and GaN, by 0.13 eV on average (10% of the gap), while HISS's and r²SCAN's failed it. HSE06's differences within a host missed by 0.14 eV, nearly their own mean size, its only three in oxides were about 0.4 eV too shallow, and no gate oxide or silicon nitride was checked."], "members": [{"member": "(+1/0)", "note": "It lies on site 1 of In's 2 kinds (6 O at a mean 2.18 Å in the crystal). Its own record has further notes.", "HSE06": 1.06, "DD-r²SCAN": 1.22, "HISS": 1.13, "r²SCAN": 0.95}, {"member": "(0/-1)", "note": "It lies on site 1 of In's 2 kinds (6 O at a mean 2.18 Å in the crystal).", "HSE06": 1.43, "DD-r²SCAN": 1.6, "HISS": 1.52, "r²SCAN": 1.3}], "agreement": {"margin": 0.03, "all methods": {"on_each_member's_sign": {"agree": 2, "disagree": 0}, "on_each_pair's_order": {"disagree": 0}}, "DD-r²SCAN against HSE06": {"on_each_member's_sign": {"agree": 2, "disagree": 0}, "on_each_pair's_order": {"disagree": 0}, "mean_difference": 0.165, "mean_absolute_difference_as_percent_of_the_mean_size": 13.3, "mean_absolute_difference_in_changes_between_members_as_percent_of_their_mean_size": 2.7}, "HISS against HSE06": {"on_each_member's_sign": {"agree": 2, "disagree": 0}, "on_each_pair's_order": {"disagree": 0}, "mean_difference": 0.08, "mean_absolute_difference_as_percent_of_the_mean_size": 6.4, "mean_absolute_difference_in_changes_between_members_as_percent_of_their_mean_size": 5.4}, "r²SCAN against HSE06": {"on_each_member's_sign": {"agree": 2, "disagree": 0}, "on_each_pair's_order": {"disagree": 0}, "mean_difference": -0.12, "mean_absolute_difference_as_percent_of_the_mean_size": 9.6, "mean_absolute_difference_in_changes_between_members_as_percent_of_their_mean_size": 5.4}}}, {"quantity": "the mean of the two charges' relaxation energies, in eV", "methods_and_checks": ["DFT, in supercells of 120 to 224 sites, with the screened hybrid HSE06, r²SCAN with 1/ε∞ of exact exchange (DD-r²SCAN), the middle-range hybrid HISS and plain r²SCAN. Each has its own band edges and its own curves, along the line between the two charges' minima. A small v is a vacancy. These missed their lab check: 20 in HSE06, mostly in GaN, were too large by 0.17 eV on average (53% of their mean), as an offset and not a factor, though changes within a host were good to 28%."], "members": [{"member": "(+1/0)", "note": "It lies on site 1 of In's 2 kinds (6 O at a mean 2.18 Å in the crystal). Its own record has further notes.", "HSE06": 1.06, "DD-r²SCAN": 1.17, "HISS": 1.24, "r²SCAN": 0.87}, {"member": "(0/-1)", "note": "It lies on site 1 of In's 2 kinds (6 O at a mean 2.18 Å in the crystal).", "HSE06": 1.07, "DD-r²SCAN": 1.03, "HISS": 1.22, "r²SCAN": 0.89}], "agreement": {"margin": 0.03, "all methods": {"on_each_member's_sign": {"agree": 2, "disagree": 0}, "on_each_pair's_order": {"agree": 0, "disagree": 0}}, "DD-r²SCAN against HSE06": {"on_each_member's_sign": {"agree": 2, "disagree": 0}, "on_each_pair's_order": {"agree": 0, "disagree": 0}, "mean_difference": 0.035, "mean_absolute_difference_as_percent_of_the_mean_size": 7.0, "mean_absolute_difference_in_changes_between_members_as_percent_of_their_mean_size": null}, "HISS against HSE06": {"on_each_member's_sign": {"agree": 2, "disagree": 0}, "on_each_pair's_order": {"agree": 0, "disagree": 0}, "mean_difference": 0.165, "mean_absolute_difference_as_percent_of_the_mean_size": 15.5, "mean_absolute_difference_in_changes_between_members_as_percent_of_their_mean_size": null}, "r²SCAN against HSE06": {"on_each_member's_sign": {"agree": 2, "disagree": 0}, "on_each_pair's_order": {"agree": 0, "disagree": 0}, "mean_difference": -0.185, "mean_absolute_difference_as_percent_of_the_mean_size": 17.4, "mean_absolute_difference_in_changes_between_members_as_percent_of_their_mean_size": null}}}, {"quantity": "the classical barrier to capturing an electron, in eV, where the level is in the gap and the curves give one under 2.5", "methods_and_checks": ["DFT, in supercells of 120 to 224 sites, with the screened hybrid HSE06, r²SCAN with 1/ε∞ of exact exchange (DD-r²SCAN), the middle-range hybrid HISS and plain r²SCAN. Each has its own band edges and its own curves, along the line between the two charges' minima. A small v is a vacancy. These missed their lab check: half of 16 in HSE06 were 0.12 to 2.3 eV where the measured activation energy is under 0.09, so a high one doesn't show that the real capture is slow."], "members": [{"member": "(+1/0)", "note": "It lies on site 1 of In's 2 kinds (6 O at a mean 2.18 Å in the crystal). Its own record has further notes. HSE06's, DD-r²SCAN's and HISS's rest on an extended curve.", "HSE06": 0.07, "r²SCAN": 0.01}, {"member": "(0/-1)", "note": "It lies on site 1 of In's 2 kinds (6 O at a mean 2.18 Å in the crystal).", "HSE06": 0.0, "HISS": 0.07, "r²SCAN": 0.09}]}, {"quantity": "the classical barrier to capturing a hole, in eV, where the level is in the gap and the curves give one under 2.5", "methods_and_checks": ["DFT, in supercells of 120 to 224 sites, with the screened hybrid HSE06, r²SCAN with 1/ε∞ of exact exchange (DD-r²SCAN), the middle-range hybrid HISS and plain r²SCAN. Each has its own band edges and its own curves, along the line between the two charges' minima. A small v is a vacancy. These missed their lab check: half of 16 in HSE06 were 0.12 to 2.3 eV where the measured activation energy is under 0.09, so a high one doesn't show that the real capture is slow."], "members": [{"member": "(+1/0)", "note": "It lies on site 1 of In's 2 kinds (6 O at a mean 2.18 Å in the crystal). Its own record has further notes.", "HSE06": 0.0, "DD-r²SCAN": 0.0, "HISS": 0.0, "r²SCAN": 0.0}, {"member": "(0/-1)", "note": "It lies on site 1 of In's 2 kinds (6 O at a mean 2.18 Å in the crystal). HSE06's, DD-r²SCAN's, HISS's and r²SCAN's rest on an extended curve.", "HSE06": 0.09, "HISS": 0.09}]}]}